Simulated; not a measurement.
{"property": "core-level binding energies and their shifts (XPS)", "surface": "bare Ir(111)", "species": "SiH3(NiPr2) ((diisopropylamino)silane), adsorbed whole. No atom of it is within bonding distance of the surface, and it has no ordinary hydrogen bond.", "structure_from": "r²SCAN+rVV10 in our DFT code relaxed it, after a search with a learned potential. It's the lowest structure found in which the adsorbate stays whole, but the search also met a lower product of a reaction. In that functional it lies at -0.94 eV from the clean slab and the free adsorbate.", "series": ["Core levels after adsorption of the monoaminosilanes on bare Ir(111), changing the amino group", "Core levels after adsorption of SiH3(NiPr2) on the close-packed faces of bare metals, changing the metal"], "slab": "The slab was cut from the bulk crystal, with 4 atomic layers. The lowest 2 are held at the bulk's places. Here its cell has 64 Ir, Si, 17 H, 6 C and N in all, on 1.02 nm², which makes 0.98 of the added species per nm².", "definition": "A binding energy is the energy that takes one electron out of that atom's core shell, with the other electrons relaxed and the nuclei held, as in the main line of an X-ray photoelectron spectrum (XPS). It counts from the Fermi level. For a shift from a gas, the clean face's work function is added. A shift is this line less the other, so that a positive one is a higher binding energy. Its initial-state part is the change in the depth of the shell's Kohn–Sham level without a hole, and its final-state part is the rest, which is negative where the hole is better screened. Satellites, multiplets and vibrations are left out.", "method": "Plane-wave PAW DFT in VASP 6.6.1, in r²SCAN, RPBE and PBEsol, all on that one structure, with a cutoff of 450 eV, real-space projectors, Gaussian smearing of 0.15 eV, a shifted 3×3 mesh, and the Coulomb kernel cut off across the vacuum. The PAW files are Ir, Si_GW, H, C and N_GW. Each energy is the difference of two self-consistent total energies, with and without the hole (ΔSCF). The hole is spherical and has no spin, and the rest of the core is frozen. The runs have no spin. The electron goes to the Fermi level. Our own classical correction, for a charge and its mirror image with the calculated dipole, takes out the repulsion of the hole's periodic images. Charges are Bader's, from critic2, and count the hole's own. They're only a rough guide to a shift, since a hole makes its atom's basin swell, and the border between two atoms of one element moves easily. So a species' gain of Bader electrons overstates what the hole draws from the slab, most of all where its atom is bonded to the surface. A bond here is a distance within about 0.4 Å of the sum of two covalent radii.", "scale": "The calculation gives only differences, so each functional is made to match one measured line of each element, which no shift depends on: Si 2p3/2 at 107.1 eV in SiH4 gas (our estimate from the 107.3 eV that Ozaki et al., 2016 give for Si 2p, which we take for the doublet's centre); N 1s at 405.52 eV in NH3 gas (as given by Jana and Herbert, 2023); C 1s at 290.84 eV in CH4 gas (as given by Wang and Chong, 2025); Ir 4f7/2 at 60.8 eV from the Fermi level in iridium (as given by the X-Ray Data Booklet).", "known_errors": "Our lab check was on faces of metals, clean and with atoms or small molecules. r²SCAN missed 19 measured shifts of the substrate's own top atoms by 0.07 eV on average, or 20% of their mean size (RPBE by 0.06 eV and PBEsol by 0.06 eV), and by 0.1 at most, and had the right sign in 15 of the 15 of 0.2 eV or more. It missed 34 binding energies by 0.20 eV on average, or 0.05% (RPBE by 0.26 eV and PBEsol by 0.27 eV), and by 0.7 at most. In a change of those from one species or surface to another it missed by 0.29 eV, or 23% of the changes' mean size. That met our own marks. It had no case like this one, with such a species on this sort of substrate, so these values' errors may be larger. On the molecules by which we chose the PAW files, r²SCAN's shifts differed on average from those of all-electron PySCF, whose whole core relaxes, by 0.18 eV for Si (7%; 6 molecules; 0.11 eV in the final-state part alone), 0.04 eV for N (1%; 8 molecules; 0.02 eV in the final-state part alone) and 0.05 eV for C (1%; 10 molecules; 0.03 eV in the final-state part alone). No all-electron calculation has tested the frozen core of Ir. In tests on Al, Cu or Ru, a line moved by 0.02 eV on average and 0.07 at most with the holes twice as far apart, at the same coverage (6 holes, in PBEsol); by 0.01 eV on average and 0.02 at most with a finer k-mesh (6 holes, in PBEsol); by 0.04 eV on average and 0.14 at most with a cutoff of 600 eV and exact projectors (6 holes, in r²SCAN). At the top of a tall species the holes' distance moved one by 0.11 eV. No thicker slab of a metal was tested. No shift of a surface species from a free molecule was checked against measurements, and such a one also has the error of the face's vacuum level. The lines are for this coverage, and include the field of the species in the other cells. In three PBEsol tests outside metals, a quarter of the coverage moved a line by 0.14 to 0.37 eV, or 14 to 27% of the species' change to the vacuum level. A line also depends on its structure: bonds 0.02 Å shorter moved one molecule's Hf 4f by 0.22 eV.", "substrate": {"about": "Its own lines are of a hole in a supercell of 64 atoms of the bulk crystal, at the slab's calculated lattice. The scales' crystals have lattices of their own, so even a pure metal's line can differ a little from the one that sets its scale.", "binding_energy_eV": {"Ir 4f7/2": {"r²SCAN": 60.81, "RPBE": 60.81, "PBEsol": 60.81}}, "clean_face's_work_function_eV": {"r²SCAN": 5.56, "RPBE": 5.35, "PBEsol": 5.64}, "work_function_with_the_species_in_r²SCAN_eV": 5.17}, "lines": [{"line": "Si 2p3/2", "atom": "Si1", "which_is": "Si in SiH3(NiPr2) (which has no bond to the surface), bonded to 3 H and N", "atoms_like_it_with_itself": 1, "bond_lengths_ang": {"H": [1.48, 1.48, 1.49], "N": [1.72]}, "height_over_the_clean_face's_outermost_heavy_atom_ang": 6.1, "doubt": "With a hole in every cell the work function is under 2 eV, so the species probably draws too many electrons. In one such test, putting the holes twice as far apart cut those by 30%, and the line by 0.11 eV.", "binding_energy_eV": {"r²SCAN": 100.54, "RPBE": 100.63, "PBEsol": 100.47}, "shifts": [{"from": "free SiH3(NiPr2)'s Si bonded to 3 H and N", "eV": {"r²SCAN": -0.31, "RPBE": -0.37, "PBEsol": -0.27}, "initial-state_part_in_r²SCAN_eV": 0.72, "final-state_part_in_r²SCAN_eV": -1.03}], "in_r²SCAN": {"bader_charge_without_and_with_the_hole_e": [2.73, 2.05], "species'_gain_of_bader_electrons_with_the_hole": 0.4, "correction_for_the_hole's_images_already_included_eV": -0.48}}, {"line": "N 1s", "atom": "N2", "which_is": "N in SiH3(NiPr2) (which has no bond to the surface), bonded to 2 C and Si", "atoms_like_it_with_itself": 1, "bond_lengths_ang": {"C": [1.47, 1.47], "Si": [1.72]}, "height_over_the_clean_face's_outermost_heavy_atom_ang": 4.5, "binding_energy_eV": {"r²SCAN": 397.35, "RPBE": 397.45, "PBEsol": 397.5}, "shifts": [{"from": "free SiH3(NiPr2)'s N bonded to 2 C and Si", "eV": {"r²SCAN": -0.72, "RPBE": -0.79, "PBEsol": -0.67}, "initial-state_part_in_r²SCAN_eV": 0.89, "final-state_part_in_r²SCAN_eV": -1.61}], "in_r²SCAN": {"bader_charge_without_and_with_the_hole_e": [-1.53, -1.35], "species'_gain_of_bader_electrons_with_the_hole": 0.3, "correction_for_the_hole's_images_already_included_eV": -0.34}}, {"line": "C 1s", "atom": "C3", "which_is": "C in SiH3(NiPr2) (which has no bond to the surface), bonded to H, N and 2 C", "atoms_like_it_with_itself": 2, "bond_lengths_ang": {"H": [1.11], "N": [1.47], "C": [1.52, 1.52]}, "height_over_the_clean_face's_outermost_heavy_atom_ang": 3.4, "binding_energy_eV": {"r²SCAN": 284.61, "RPBE": 284.66, "PBEsol": 284.63}, "shifts": [{"from": "free SiH3(NiPr2)'s C bonded to H, N and 2 C", "eV": {"r²SCAN": -1.18, "RPBE": -1.27, "PBEsol": -1.15}, "initial-state_part_in_r²SCAN_eV": 0.79, "final-state_part_in_r²SCAN_eV": -1.97}], "in_r²SCAN": {"bader_charge_without_and_with_the_hole_e": [0.41, -0.71], "species'_gain_of_bader_electrons_with_the_hole": 0.32, "correction_for_the_hole's_images_already_included_eV": -0.14}}, {"line": "C 1s", "atom": "C4", "which_is": "C in SiH3(NiPr2) (which has no bond to the surface), bonded to 3 H and C", "atoms_like_it_with_itself": 4, "bond_lengths_ang": {"H": [1.09, 1.09, 1.1], "C": [1.53]}, "height_over_the_clean_face's_outermost_heavy_atom_ang": 3.5, "binding_energy_eV": {"r²SCAN": 283.5, "RPBE": 283.58, "PBEsol": 283.48}, "shifts": [{"from": "free SiH3(NiPr2)'s C bonded to 3 H and C", "eV": {"r²SCAN": -1.24, "RPBE": -1.33, "PBEsol": -1.21}, "initial-state_part_in_r²SCAN_eV": 0.7, "final-state_part_in_r²SCAN_eV": -1.94}], "in_r²SCAN": {"bader_charge_without_and_with_the_hole_e": [-0.06, -1.11], "species'_gain_of_bader_electrons_with_the_hole": 0.3, "range_of_the_like_atoms'_initial-state_shifts_from_this_one_eV": [-0.08, 0.07], "correction_for_the_hole's_images_already_included_eV": -0.14}}], "agreement_of_the_functionals": {"shifts_whose_sign_they_agree_on": 4, "shifts_whose_sign_they_disagree_on": 0, "their_mean_span": "0.12 eV, or 14% of the shifts' mean size"}, "structure": {"about": "In Å, with z along the outward normal. The atoms with lines are numbered, and the rest of the species and the slab's nearest atoms follow.", "cell_ang": [[10.844, 0.0, 0.0], [-5.422, 9.391, 0.0], [0.0, 0.0, 24.0]], "atoms": ["Si1 0.00 0.00 0.00", "N2 0.64 -0.22 -1.59", "C3 -0.17 -0.80 -2.67", "C4 2.88 -0.52 -2.63", "H 1.15 0.04 0.94", "H -0.90 -1.13 0.34", "H -0.78 1.26 0.19", "C 1.70 1.72 -2.74", "C 1.90 0.43 -1.94", "C -0.18 -2.32 -2.62", "C -1.58 -0.23 -2.69", "H 1.24 1.49 -3.72", "H 1.02 2.41 -2.23", "H 2.65 2.22 -2.93", "H 2.36 0.72 -0.98", "H 2.48 -0.85 -3.60", "H 3.07 -1.40 -2.02", "H 3.83 -0.01 -2.83", "H 0.30 -0.51 -3.63", "H -0.62 -2.67 -1.68", "H 0.83 -2.73 -2.70", "H -0.78 -2.73 -3.44", "H -1.58 0.86 -2.79", "H -2.15 -0.65 -3.53", "H -2.13 -0.49 -1.78", "Ir 1.63 1.76 -6.11", "Ir 0.28 -0.59 -6.12", "Ir 2.99 -0.59 -6.11", "Ir -2.44 -0.59 -6.11", "Ir -1.08 -2.94 -6.11", "Ir -1.08 1.76 -6.12", "Ir 1.63 -2.94 -6.12"]}, "run_times": ["the ground state of a slab in VASP, in PBEsol and then RPBE and then r²SCAN (89 atoms): 2,789 s on 16 vCPUs (AMD EPYC).", "a core hole of a slab in VASP, in PBEsol and then RPBE and then r²SCAN, 4 runs (89 atoms): 1,697 to 2,318 s each on 16 vCPUs (AMD EPYC, Intel Xeon)."]}